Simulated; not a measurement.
{"material": "Pm-3m RuAl(110) on Fd-3m LaNi₂(110)", "family": "joints between two conductors", "design": {"substrate": "LaNi2", "film": "RuAl", "fit": 1}, "method": "One abrupt interface between two stoichiometric slabs in vacuum, at 0 K, with the film strained to the substrate. Indices are on the axes of each space group's standard setting. Each crystal was relaxed beforehand in r²SCAN+rVV10 in VASP. The learned potential PET-MAD ranked its faces and endings, and with D3 chose the arrangement, and but for magnetic metals and some other magnets set the film's thinning and inner displacements and each slab's far face, which DFT holds as they are. r²SCAN+rVV10 in our DFT code (PAW, 480 eV, dipole correction) relaxed up to 6 Å on each side of the interface, and the same atoms of each slab alone, for up to three pairs of endings. The values are those of the pair with the highest work of separation less the cost of its two cuts, which is the potential's less what the bare slabs gain in DFT.", "check_against_measurements": {"summary": "The works were compared with published values for 30 pairs. The 6 pairs of solid elements, whose values rest on estimated surface energies, were 0.27 J/m² off (root mean square), but the 24 of a metal on a carbide, nitride or boride, mostly measured as liquid drops and then raised by 28% (the median by which the solid metals' calculated surface energies exceed their liquids' measured surface tensions), were 1.3 J/m² too high on average, and their differences hardly beat predicting none (1.15 against 1.26 J/m²). The work functions of 41 faces, nearly all of elements, were 0.31 eV off, and 0.11 eV too low on average. Works between other compounds, and the distance, are unchecked. About a fifth of the library was added after this comparison: most of its magnets, ordered alloys and semimetals, every crystal of over 24 atoms, and those with Pr, Nd or a noble gas.", "properties": {"work of separation": {"bar": "missed, with an error in a change of 1.18 J/m², against a bar of 0.45 and 1.44 for predicting no change", "least_change_taken_as_resolved": "1.45 J/m²"}, "contact potential": {"bar": "missed, with an error in a change of 0.41 eV, against a bar of 0.30 and 0.82 for predicting no change", "least_change_taken_as_resolved": "0.45 eV"}}}, "warnings": ["Nothing tests how far the two crystals would react in time, or whether this interface could be grown. Other faces, endings or oxygen contents can give very different values."], "caution": "Some of these results are doubtful; see the notes after them.", "substrate": {"formula": "LaNi2", "space_group": "Fd-3m", "lattice_lengths_A": [7.277, 7.277, 7.277], "face": "(110)", "cells_in_the_ending": 1, "outer_planes_before_relaxing": "Ni₂, La₂Ni₂ at 1.3 Å, Ni₂ at 2.6 Å", "on_the_relaxed_bare_face": "each element's outermost atom lies at a depth of 0.0 Å for La and 0.8 Å for Ni", "bare_work_function_eV": 2.74}, "film": {"formula": "RuAl", "space_group": "Pm-3m", "lattice_lengths_A": [2.979, 2.979, 2.979], "face": "(110)", "cells_in_the_ending": 1, "outer_planes_before_relaxing": "RuAl, RuAl at 2.1 Å", "on_the_relaxed_bare_face": "each element's outermost atom lies at a depth of 0.0 Å for Ru and 0.0 Å for Al", "note": "The lattice lengths are the unstrained crystal's, and the bare levels the strained film's.", "bare_work_function_eV": 4.84}, "fit": "3 cells of RuAl(110) on 1 of LaNi₂(110), with [1-11] along [1-10], in 37.4 Å² and 66 atoms; the film is strained by −0.3% and −0.3% in the plane and +0.3% along its normal", "values": {"work_of_separation_J_per_m2": 3.66, "shortest_distance_across_A": 2.35, "contact_potential_eV": 2.1}, "standard_errors": {}, "definitions": {"work_of_separation_J_per_m2": "The energy to part the interface into two relaxed slabs, with the film still strained.", "shortest_distance_across_A": "The shortest distance between an atom of the substrate and one of the film.", "contact_potential_eV": "The film's work function less the substrate's, on the bare faces that join."}, "search": ["the learned potential PET-MAD, with D3's dispersion, relaxed 32 placings of 2 pairs of endings, and has a work of separation of 3.76 J/m² for this one", "LaNi₂ ends, before relaxing and in one cell of its face, in Ni₂, La₂Ni₂ at 1.3 Å, Ni₂ at 2.6 Å", "RuAl ends, before relaxing and in one cell of its face, in RuAl, RuAl at 2.1 Å"], "other_endings": ["in the same DFT with LaNi₂ ending in La₂Ni₂, Ni₂ at 1.3 Å, La₂Ni₂ at 2.6 Å, which ranks 0.70 J/m² behind: contact potential +2.16 eV and work of separation 3.03 J/m², with a bare work function of 2.68 eV for LaNi₂ and Al–Ni nearest across (its joined cell's furthest atom, of Al, moved 0.27 Å)"], "bonding": "shortest distance across 2.35 Å (Al–Ni, the film's atom first); contacts within 1.17 times their covalent radii and 0.7 Å of both atoms' shortest: Al–Ni 10.7 per nm² at 2.35–2.56 Å, Ru–La 5.3 per nm² at 2.54 Å, Ru–Ni 13.4 per nm² at 2.59–2.85 Å", "structure": {"cell_A": [[5.145, 0.0, 0.0], [0.0, 7.277, 0.0], [0.0, 0.0, 38.4]], "symbols": "La La Ni Ni Ni Ni La La Ni Ni Ni Ni La La Ni Ni Ni Ni La La Ni Ni Ni Ni La La Ni Ni Ni Ni Ru Al Ru Al Ru Al Ru Al Ru Al Ru Al Ru Al Ru Al Ru Al Ru Al Ru Al Ru Al Ru Al Ru Al Ru Al Ru Al Ru Al Ru Al", "substrate_atoms": 30, "positions_from_the_learned_potential_A": [[0.01, 5.8, 7.25], [2.58, 3.31, 7.26], [3.87, 0.9, 7.79], [1.29, 0.91, 7.79], [2.58, 6.25, 8.7], [0.01, 2.84, 8.71], [2.59, 1.86, 10.13], [0.01, 7.23, 10.13], [1.29, 4.55, 9.9], [3.86, 4.55, 9.9], [0.01, 2.77, 11.32], [2.58, 6.32, 11.32], [0.0, 5.46, 12.61], [2.57, 3.64, 12.61], [3.86, 0.91, 12.61], [1.29, 0.91, 12.61], [2.57, 6.36, 13.85], [5.14, 2.74, 13.85], [2.55, 1.91, 15.17], [0.01, 7.17, 15.19], [1.28, 4.55, 15.22], [3.85, 4.55, 15.21], [5.13, 2.82, 16.38], [2.57, 6.28, 16.39], [0.02, 5.68, 18.19], [2.52, 3.42, 18.15], [3.85, 0.92, 17.35], [1.27, 0.92, 17.55], [2.71, 6.79, 18.79], [4.99, 2.34, 18.78], [1.29, 4.58, 31.15], [0.43, 7.01, 31.12], [4.72, 5.79, 29.04], [2.14, 5.79, 29.07], [1.29, 4.58, 26.97], [0.43, 7.01, 26.95], [4.72, 5.81, 24.86], [2.15, 5.81, 24.87], [1.29, 4.58, 22.8], [0.45, 7.04, 22.73], [4.64, 5.79, 20.68], [2.08, 5.77, 20.8], [3.0, 7.01, 31.15], [2.14, 2.16, 31.12], [1.29, 0.94, 29.04], [3.86, 0.94, 29.07], [3.0, 7.01, 26.97], [2.14, 2.16, 26.95], [1.29, 0.95, 24.85], [3.86, 0.94, 24.87], [3.01, 7.03, 22.75], [2.12, 2.13, 22.72], [1.28, 0.94, 20.45], [3.85, 0.95, 20.56], [4.72, 2.16, 31.15], [3.86, 4.58, 31.12], [3.0, 3.37, 29.04], [0.43, 3.37, 29.07], [4.72, 2.16, 26.97], [3.86, 4.58, 26.95], [2.99, 3.36, 24.86], [0.41, 3.36, 24.87], [4.7, 2.14, 22.75], [3.86, 4.58, 22.81], [3.08, 3.39, 20.66], [0.5, 3.39, 20.79]], "relaxed_positions_A": [[0.01, 5.8, 7.25], [2.58, 3.31, 7.26], [3.87, 0.9, 7.79], [1.29, 0.91, 7.79], [2.58, 6.25, 8.7], [0.01, 2.84, 8.71], [2.59, 1.86, 10.13], [0.01, 7.23, 10.13], [1.29, 4.55, 9.9], [3.86, 4.55, 9.9], [0.01, 2.77, 11.32], [2.58, 6.32, 11.32], [0.0, 5.46, 12.61], [2.57, 3.64, 12.61], [3.86, 0.91, 12.61], [1.29, 0.91, 12.61], [2.56, 6.36, 13.88], [5.15, 2.74, 13.88], [2.58, 1.92, 15.19], [-0.01, 7.17, 15.19], [1.28, 4.55, 15.22], [3.86, 4.55, 15.21], [5.15, 2.82, 16.41], [2.56, 6.3, 16.41], [0.03, 5.64, 18.19], [2.53, 3.48, 18.18], [3.86, 0.92, 17.39], [1.28, 0.92, 17.62], [2.72, 6.78, 18.81], [4.99, 2.35, 18.8], [1.28, 4.58, 31.18], [0.43, 7.0, 31.15], [4.71, 5.79, 29.07], [2.14, 5.79, 29.1], [1.28, 4.57, 27.0], [0.42, 7.0, 26.98], [4.72, 5.8, 24.87], [2.15, 5.8, 24.9], [1.28, 4.57, 22.82], [0.45, 7.03, 22.72], [4.64, 5.78, 20.66], [2.07, 5.76, 20.82], [3.0, 7.0, 31.18], [2.14, 2.15, 31.15], [1.28, 0.93, 29.07], [3.85, 0.93, 29.1], [3.0, 7.0, 27.0], [2.14, 2.15, 26.98], [1.28, 0.93, 24.86], [3.85, 0.93, 24.9], [3.01, 7.02, 22.78], [2.11, 2.12, 22.72], [1.28, 0.93, 20.43], [3.85, 0.93, 20.6], [4.72, 2.15, 31.18], [3.86, 4.58, 31.15], [3.0, 3.36, 29.07], [0.42, 3.36, 29.1], [4.71, 2.15, 27.0], [3.85, 4.57, 26.98], [2.99, 3.35, 24.87], [0.41, 3.35, 24.9], [4.7, 2.12, 22.77], [3.85, 4.57, 22.81], [3.08, 3.37, 20.66], [0.49, 3.38, 20.82]], "largest_force_eV_per_A": 0.016}, "notes_on_the_results": {"warnings": ["Alone, the slab of LaNi₂ has rearranged, moving an atom of La by 2.1 Å. Its bare levels are that slab's, and the work is measured against it."]}, "run_times": ["structure search with the learned potential PET-MAD and D3 (66 atoms): 145 s on 16 vCPUs (AMD EPYC).", "r²SCAN+rVV10 relaxation of a slab in our DFT code, 4 runs (30 to 66 atoms): 41 to 133 s each on 16 vCPUs (AMD EPYC).", "r²SCAN+rVV10 single point of a slab in our DFT code, 4 runs (30 to 66 atoms): 49 to 149 s each on 16 vCPUs (AMD EPYC, Intel Xeon).", "r²SCAN+rVV10 relaxation of a slab in our DFT code (30 atoms): 127 s on 16 vCPUs (AMD EPYC).", "r²SCAN+rVV10 single point of a slab in our DFT code (30 atoms): 165 s on 16 vCPUs (AMD EPYC)."]}